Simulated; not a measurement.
{"formula": "RbLaO2", "space_group": "R-3m", "property": "lattice thermal conductivity", "of": {"temperature_K": 600}, "method": {"name": "the phonons' Boltzmann equation with three-phonon, four-phonon and isotope scattering, and wave-like tunnelling between branches, on forces from r²SCAN", "program": "The DFT code, phono3py 4.13 and FourPhonon 1.3, with our own scripts for the force constants", "known_error": "In our test of r²SCAN near 300 K on 7 crystals with such strongly damped phonons, it was typically a factor of 1.4 from the measured value, and mostly too low."}, "notes": ["The conductivity is a mean over directions, for the perfect lattice as it is at 0 K, whether or not that survives to this temperature.", "The force constants were fitted to the forces in 108 randomly displaced supercells, with Born charges found by perturbation theory with r²SCAN.", "The strongest bonds set the cubic forces' share, which says little of a loosely held atom.", "The carriers' medians are weighted by the heat that each mode carries, and that of the free path needn't be the product of the other two. These medians follow whichever modes still carry the heat, so more scattering can raise them.", "The carriers' speed along a direction is only its part that way, and the figures that name no direction are of the mean.", "Branches are counted from the lowest at each wavevector.", "The phonons' mesh has 3,969 wavevectors, and a listed mode's share of the heat is that of all its equivalent wavevectors together. The modes nearest Γ also stand for the longer waves that the mesh misses, so their shares, and those of the lowest frequencies, depend on the mesh. The four-phonon rates are sampled at random, so the lifetime and share of a mode that is scattered mostly that way can be far off.", "Tunnelling between branches is in the conductivity, and is left out of the shares of the heat and of the medians.", "The grains' walls are taken to scatter every phonon. The values by axis within one grain have the bulk crystal's tunnelling.", "Wavevectors q are in the reciprocal axes of the conventional cell.", "The remaining notes are on the crystal's structure and ground state.", "The gap in r²SCAN is typically 20 to 30% too narrow, by our tests."], "caution": "Some of these results are doubtful; see the notes after them.", "values": {"conductivity_W_per_m_K": 2.1, "conductivity_by_axis_W_per_m_K": {"a": 2.5, "b": 2.5, "c": 1.2}, "isotopically_pure_conductivity_W_per_m_K": 2.1, "conductivity_in_100_nm_grains_W_per_m_K": 1.9, "conductivity_by_axis_within_one_100_nm_grain_W_per_m_K": {"a": 2.3, "b": 2.3, "c": 1.0}, "frequency_below_which_heat_is_carried_in_100_nm_grains_cm-1": {"50%": 84, "90%": 229}, "percent_of_heat_by_the_lowest_three_branches_in_100_nm_grains": 48, "lattice_thermal_diffusivity_mm2_per_s": 1.0, "isochoric_heat_capacity_MJ_per_m3_K": 2.04, "heat_carriers": {"median_free_path_nm": 4.3, "median_speed_km_per_s": 2.4, "median_lifetime_ps": 2.2, "percent_of_heat_capacity_that_carries_half_the_heat": 4.8}, "heat_carriers_along_the_best_direction": {"median_speed_km_per_s": 2.0, "median_lifetime_ps": 2.0, "percent_of_heat_capacity_that_carries_half_the_heat": 3.0}, "heat_carriers_along_the_worst_direction": {"median_speed_km_per_s": 1.6, "median_lifetime_ps": 4.0, "percent_of_heat_capacity_that_carries_half_the_heat": 0.61}, "frequency_below_which_heat_is_carried_cm-1": {"50%": 78, "90%": 174}, "percent_of_heat_by_frequency_cm-1": {"0 to 50": 31, "50 to 100": 36, "100 to 150": 20, "150 to 200": 4, "200 to 250": 2, "250 to 300": 3, "over 300": 5}, "percent_of_heat_by_branch": {"1": 12, "2": 25, "3": 16, "4": 12, "5": 19, "6": 7, "7 to 12": 9}, "modes_that_carry_the_most_heat": [{"branch": 3, "at": "q = (1/21, 0, 0)", "equivalent_wavevectors": 6, "frequency_cm-1": 26, "speed_km_per_s": 5.1, "lifetime_ps": 19, "percent_of_heat": 3.5}, {"branch": 2, "at": "q = (1/21, 0, 0)", "equivalent_wavevectors": 6, "frequency_cm-1": 15, "speed_km_per_s": 3.0, "lifetime_ps": 46, "percent_of_heat": 3.0}, {"branch": 1, "at": "q = (1/21, 0, 1/3)", "equivalent_wavevectors": 6, "frequency_cm-1": 19, "speed_km_per_s": 2.6, "lifetime_ps": 29, "percent_of_heat": 1.5}, {"branch": 2, "at": "q = (1/21, 0, 1/3)", "equivalent_wavevectors": 6, "frequency_cm-1": 22, "speed_km_per_s": 2.8, "lifetime_ps": 25, "percent_of_heat": 1.4}, {"branch": 2, "at": "q = (0, 1/21, 1/3)", "equivalent_wavevectors": 6, "frequency_cm-1": 22, "speed_km_per_s": 2.8, "lifetime_ps": 23, "percent_of_heat": 1.3}, {"branch": 1, "at": "q = (1/21, 0, 0)", "equivalent_wavevectors": 6, "frequency_cm-1": 11, "speed_km_per_s": 2.1, "lifetime_ps": 35, "percent_of_heat": 1.1}, {"branch": 3, "at": "q = (0, 1/21, 1/3)", "equivalent_wavevectors": 6, "frequency_cm-1": 32, "speed_km_per_s": 4.3, "lifetime_ps": 7.9, "percent_of_heat": 1.1}, {"branch": 2, "at": "q = (1/21, 1/21, 2/3)", "equivalent_wavevectors": 12, "frequency_cm-1": 39, "speed_km_per_s": 2.4, "lifetime_ps": 12, "percent_of_heat": 0.7}], "heat_capacity_weighted_anharmonic_linewidth_percent_of_frequency": 7.5, "cubic_forces_at_classical_thermal_displacements_percent_of_harmonic": 27, "four_phonon_percent_of_heat_carrying_phonons_scattering": 23, "tunnelling_percent_of_conductivity": 12}, "structure": {"cell": {"a": 3.738, "c": 19.607}, "sites": [["Rb", "3a", 0, 0, 0], ["La", "3b", 0, 0, 0.5], ["O", "6c", 0, 0, 0.2275]], "relaxed_in": "r²SCAN", "starting_structure": "a measured one from the Crystallography Open Database"}, "ground_state": {"method": "r²SCAN", "program": "dft", "energy_above_hull_meV_per_atom": 0, "magnetic_order": "none"}, "notes_on_the_results": {"notes": ["The conductivity would be 34% higher without four-phonon scattering, and 3% lower in the relaxation-time approximation.", "Our own correction for the longest sound waves, which phono3py's mesh samples poorly, gives 5% of the conductivity.", "Tunnelling isn't calculated again for the mean values without four-phonon scattering, with one isotope of each element and in grains, but is held at 0.26 W/(m K).", "By the fitted force constants, the lowest optical mode at Γ is 63 cm⁻¹, moving the atoms mostly perpendicular to c, with 66% of its kinetic energy on Rb and 31% on La; and the lowest mode of the waves that double the cell, at q = (0, 0, 3/2), is 41 cm⁻¹, moving the atoms mostly perpendicular to c, with 87% of its kinetic energy on La and 13% on O.", "At 600 K its phonons are strongly damped. Heat then also shifts their frequencies, which is left out, and can change the value by a third or more.", "A separate calculation of its harmonic spectrum, by frozen waves, found no imaginary mode at its own wavevectors."]}, "run_times": {"this_property": ["Drawing of randomly displaced supercells: 1 s on 4 vCPUs (AMD EPYC).", "r²SCAN single point, 110 runs: from 8 s (16 atoms, 2×2×2 k-mesh) to 41 s (32 atoms, 12 k-points) on 4 vCPUs (AMD EPYC), summing to 30 min.", "r²SCAN single point, 2 runs (32 atoms, 18 k-points): 14 to 18 s each on 16 vCPUs (AMD EPYC).", "r²SCAN DFPT permittivity and Born charges with their ground state (4 atoms, 108 k-points, further k-points of its own for the field's response): 9 s on 4 vCPUs (AMD EPYC).", "phono3py and FourPhonon, phonon Boltzmann transport with three-phonon scattering and randomly sampled four-phonon processes, after a fit of force constants to given forces (4 atoms, 3,969 three-phonon q-points): 3.9 min on 16 vCPUs (AMD EPYC).", "Together these used 3.2 vCPU-hours."]}}